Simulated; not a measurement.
{"step": "SiH2I2* → SiH2I* + I*", "face": "ScSi(010)", "about": "Part of a network of reactions for the thermal atomic layer deposition of ScSi on itself. The slab was cut from the crystal at rev-vdW-DF2's lattice (a = 3.975, b = 9.870, c = 3.658 Å), and is 7.6 Å thick, with its lowest 50% of atoms held and Sc and Si outermost. In rev-vdW-DF2 it had the lowest surface energy of 26 endings of 9 low-index faces that aren't polar, each in its smallest cell, at chemical potentials midway between those of the film's equilibria with its two neighbouring solids. In rev-vdW-DF2's tests of this slab with Cl, CO and an adatom, a finer k-mesh than the energies' moved an energy of adsorption by up to 0.01 eV (0.6%), a wider cell (where the site was the same) by 0.007 eV (0.3%), and more held layers by 0.02 eV (1.1%), where the percentages are of those energies' mean size. Its low work function can bring the program's warning of density in the vacuum, but 7.5 Å more vacuum moved the energies of HN(CH₃)₂, CH₃ and Br by at most 0.001 eV (0.1% of their binding).", "method": "Plane-wave PAW DFT in our DFT code. rev-vdW-DF2 made the structures and vibrations, from starts that learned potentials proposed, and r²SCAN+rVV10, optB88-vdW and RPBE are single points on those structures. optB88-vdW is close kin to rev-vdW-DF2, so their agreement shows little, and RPBE has no dispersion, so it binds large fragments too weakly. A star marks what is adsorbed. Each fragment is alone in its cell on a clean face, where a film that grows is crowded and rough. Energies are electronic, with no zero-point energy unless they say so. The slab is Sc32Si32, with its lowest 32 atoms held, in a cell of 1.16 nm² by 25 Å, with a dipole correction. Its k-mesh is 2×2 shifted for structures and 3×3 for energies, which are extrapolated from a Gaussian smearing of 0.2 eV. Each energy had a search for lower electronic states. rev-vdW-DF2's also tested for a magnet, and the other methods have spin only where it found one. Wavenumbers are with the slab held still, so by the reduced mass the stretch of a bond to one of its atoms is too low, by up to about half where that atom is much the lighter. Reactants and products are each at their lowest found, and apart, from runs that aren't among those timed here. For a metal complex that any cycle doses, a whole silane, H2, O2, O3 and N2O, that is only among the forms in which it lands from the gas. Free molecules and solids were relaxed in rev-vdW-DF2 too, in cells and meshes of their own, and each method has one cutoff for them and the slab. Atoms count as bonded within 1.22 times the sum of their covalent radii plus 0.1 Å, and hollows of different stacking aren't told apart.", "search": "The learned potential PET-MAD began 18 scans and 40 guesses with the bonds half made, and refined the lowest, which it also tried at 24 other places. Another learned potential climbed from 32 copies of the lowest tops. DFT tried 3 of the lowest paths, and a lower one may exist. Moves between sites and conformers are taken to be faster than the step. One calculator jumped between all these structures, which is the likely cause of any warning on its trajectory's energy.", "known_errors": ["Against 15 barriers of small molecules on Ru, Rh, Ir and NiAl, derived from measurements (three are those of functionals that match molecular beams, one of them RPBE), the mean absolute error was 0.41 eV (46% of the mean size) in rev-vdW-DF2, 0.50 (55%) in r²SCAN+rVV10, 0.35 (39%) in optB88-vdW and 0.16 (18%) in RPBE. On average rev-vdW-DF2 put the 7 from the gas 0.56 eV (77%) too low, the 5 splittings on the surface 0.29 eV (31%) too low and the 3 recombinations 0.28 eV (22%) too high. In rev-vdW-DF2, 29 differences between them of over 0.2 eV (0.87 on average) were 58% off, and 86% had the right sign. So rev-vdW-DF2 missed our pass mark (0.2 eV and 25%, with differences under 50% off and 85% right in sign). RPBE met it. Trends between faces are barely tested. No measured case had a halogen, a precursor or a large ligand, or was on Mo or a silicide.", "A random 162 steps were searched again on PET-MAD alone, about three times as hard and from another seed. In rev-vdW-DF2 its top was over 0.1 eV lower (about 14% of a typical barrier) in 24, and that much higher in 11. Only 10 of the lower ones were converged saddles that lead to the products, and those were at most 0.5 eV lower.", "As a test of the program alone, VASP made r²SCAN+rVV10 single points on the same structures for 1099 steps of smaller fragments without spin. Its barriers differed from our DFT code's by a mean 0.004 eV (0.6% of their mean size), and by at most 0.03."], "outcome": "On the lowest proposed path DFT found no saddle, and its start relaxed straight to the products. The top is no stationary point: DFT relaxed it with its reacting coordinates held where PET-MAD's path was highest, and with springs on any other bond within the adsorbate that was about to part.", "reaction_energy_eV": {"rev-vdW-DF2": -0.91, "r²SCAN+rVV10": -1.01, "optB88-vdW": -0.82, "RPBE": -0.85, "range": "0.19 eV, 21% of their mean size (0.19 eV without RPBE)", "signs": "agree"}, "in_rev-vdW-DF2": {"apart": {"SiH2I2*": "I to 1 Sc (×2); Si to 1 Sc; H to 1 Sc (×2)", "I*": "I to 2 Sc", "SiH2I*": "Si to 2 Sc and 1 Si; H to 1 Sc; I to 2 Sc"}, "along_the_path": {"top": {"eV_against_the_top_on_the_structures_mesh": 0.0, "parting_Si2–I5_Å": 2.85, "bonded": "I to 2 Sc; Si to 2 Sc; H to 1 Sc; I to 1 Sc"}, "after": {"eV_against_the_top_on_the_structures_mesh": -0.15, "parting_Si2–I5_Å": 3.75, "bonded": "I to 2 Sc (×2); Si to 2 Sc; H to 1 Sc"}}, "at_the_top": {"bonds_to_the_slab_Å": {"I1–Sc(s)": [2.9, 3.26], "Si2–Sc(s)": [2.84, 3.02], "H3–Sc(s)": [2.14], "I5–Sc(s)": [2.91]}, "own_bonds_Å": {"I1–Si2": 3.06, "Si2–H3": 1.59, "Si2–H4": 1.51, "Si2–I5": 2.85}, "bader_charge_e": -1.42, "bader_charges_e": {"I1": -0.6, "Si2": 1.08, "H3": -0.7, "H4": -0.63, "I5": -0.57}, "work_function_eV": {"clean": 2.93, "with_it": 3.98}, "d_band_centre_of_the_bonded_atoms_when_clean_eV": 1.38, "largest_move_of_a_slab_atom_Å": 0.25, "wavenumbers_cm-1": "6i 29 43 71 86 97 117 154 180 453 629 683 1046 1643 2044", "structure_Å": "I1 0.00 0.00 2.67; Si2 0.36 3.02 2.39; H3 -1.16 3.37 2.11; H4 0.18 2.95 3.89; I5 0.70 5.83 2.76; Sc(s) 1.49 1.57 0.23; Sc(s) -0.86 -1.08 0.11; Sc(s) -1.27 4.25 0.16; Sc(s) 1.15 6.91 0.09"}}, "notes": ["In rev-vdW-DF2, r²SCAN+rVV10, optB88-vdW, RPBE the top lies below the reactants or the products, so the barrier is at least the rise to the higher of those."], "doubts": ["Some of these results are doubtful; see the notes after them."], "notes_on_the_results": {"doubts": ["On PET-MAD the molecule broke as it landed in 79 of 112 tries, so it probably also has a faster way to split than this one."]}, "run_times": ["a search for a fragment's poses with the learned potential PET-MAD (69 atoms): 514 s on 16 vCPUs (Intel Xeon).", "a search for a step's saddles with the learned potential PET-MAD (69 atoms): 845 s on 16 vCPUs (Intel Xeon).", "rev-vdW-DF2 search for a saddle and its ends in our DFT code, with the learned potential PET-MAD choosing the steps, 2 runs (69 atoms): 453 to 1,042 s each on 16 vCPUs (Intel Xeon).", "rev-vdW-DF2 relaxation of a slab in our DFT code (64 atoms): 66 s on 16 vCPUs (Intel Xeon).", "rev-vdW-DF2 single point on a slab in our DFT code, with a search for lower electronic states, 3 runs (64 to 69 atoms): 26 to 410 s each on 16 vCPUs (AMD EPYC, Intel Xeon).", "r²SCAN+rVV10 single point on a slab in our DFT code, with a search for lower electronic states, 2 runs (64 to 69 atoms): 99 to 257 s each on 16 vCPUs (AMD EPYC, Intel Xeon).", "optB88-vdW single point on a slab in our DFT code, with a search for lower electronic states, 2 runs (64 to 69 atoms): 34 to 68 s each on 16 vCPUs (AMD EPYC).", "RPBE single point on a slab in our DFT code, with a search for lower electronic states, 2 runs (64 to 69 atoms): 33 to 48 s each on 16 vCPUs (AMD EPYC, Intel Xeon).", "searches for saddles and their ends with a learned potential, and not DFT (69 atoms): 20 s on one shared H100.", "rev-vdW-DF2 force constants of an adsorbate by finite differences in our DFT code (69 atoms): 354 s on 16 vCPUs (AMD EPYC)."]}